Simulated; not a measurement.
{"series": "Ag adatoms at steps of Ru", "what_changes": "the step", "about": "These values are gathered from the members' own records, and the series may have further members that aren't given here. A pair of members is compared in the methods that have both. The methods disagree on it if two put it in opposite orders, each by more than any stated margin, and it's otherwise too close to tell if one is within that margin. Signs are counted likewise. A percentage is null where the mean size is within the margin. Agreement between methods doesn't show that they're right.", "quantities": [{"quantity": "barrier for hopping along the step's foot, in eV", "methods_and_checks": ["Plane-wave PAW in the DFT code. Sites and paths were searched on a learned potential that was corrected to each member's first method, and were converged in every semilocal one, while any hybrid's values are single points. The steps lie only four to six rows apart, and wider terraces weren't tried. That, the slab's thinness and its k-mesh can each move a small value by a large part of itself. A barrier for hopping is the highest saddle on the lowest route that was found from the adatom's lowest site to a copy of it, less that site's energy. Against 5 measured barriers along steps, r²SCAN+rVV10's median error is 35% (0.27 eV), and against 10 measured Ehrlich–Schwoebel barriers it is 0.15 eV (120% of their mean size), with 0.68 eV the worst. PBEsol's are 39% and 136%, and RPBE's 30% and 98%. Always guessing the median measured value would err by 18% and 0.05 eV (44%), so both miss our marks. It was noticed afterwards that one measured descent probably counts from a trap at the step's brink. Counted so, r²SCAN+rVV10's median error falls to 0.10 eV (85%), which still misses. Real steps have kinks, at which descent can be easier."], "members": [{"member": "a B step (with a triangular microfacet) of Ru(0001)", "note": "Its own record lists a doubt.", "PBEsol": 0.431, "r²SCAN+rVV10": 0.392, "RPBE": 0.319}, {"member": "an A step (with a square microfacet) of Ru(0001)", "note": "Its own record lists a doubt.", "PBEsol": 0.325, "r²SCAN+rVV10": 0.295, "RPBE": 0.227}], "agreement": {"margin": 0.02, "all methods": {"on_each_member's_sign": {"agree": 2, "disagree": 0}, "on_each_pair's_order": {"agree": 1, "disagree": 0}}, "r²SCAN+rVV10 against PBEsol": {"on_each_member's_sign": {"agree": 2, "disagree": 0}, "on_each_pair's_order": {"agree": 1, "disagree": 0}, "mean_difference": -0.0345, "mean_absolute_difference_as_percent_of_the_mean_size": 9.1, "mean_absolute_difference_in_changes_between_members_as_percent_of_their_mean_size": 8.5}, "RPBE against PBEsol": {"on_each_member's_sign": {"agree": 2, "disagree": 0}, "on_each_pair's_order": {"agree": 1, "disagree": 0}, "mean_difference": -0.105, "mean_absolute_difference_as_percent_of_the_mean_size": 27.8, "mean_absolute_difference_in_changes_between_members_as_percent_of_their_mean_size": 13.2}}}, {"quantity": "Ehrlich–Schwoebel barrier, by a hop, in eV", "methods_and_checks": ["Plane-wave PAW in the DFT code. Sites and paths were searched on a learned potential that was corrected to each member's first method, and were converged in every semilocal one, while any hybrid's values are single points. The steps lie only four to six rows apart, and wider terraces weren't tried. That, the slab's thinness and its k-mesh can each move a small value by a large part of itself. An Ehrlich–Schwoebel barrier is the descent's saddle less that of the terrace's hop. Against 5 measured barriers along steps, r²SCAN+rVV10's median error is 35% (0.27 eV), and against 10 measured Ehrlich–Schwoebel barriers it is 0.15 eV (120% of their mean size), with 0.68 eV the worst. PBEsol's are 39% and 136%, and RPBE's 30% and 98%. Always guessing the median measured value would err by 18% and 0.05 eV (44%), so both miss our marks. It was noticed afterwards that one measured descent probably counts from a trap at the step's brink. Counted so, r²SCAN+rVV10's median error falls to 0.10 eV (85%), which still misses. Real steps have kinks, at which descent can be easier."], "members": [{"member": "a B step (with a triangular microfacet) of Ru(0001)", "note": "Its own record lists a doubt.", "PBEsol": 0.535, "r²SCAN+rVV10": 0.561, "RPBE": 0.42}, {"member": "an A step (with a square microfacet) of Ru(0001)", "note": "Its own record lists a doubt.", "PBEsol": 0.348, "r²SCAN+rVV10": 0.399, "RPBE": 0.231}], "agreement": {"margin": 0.02, "all methods": {"on_each_member's_sign": {"agree": 2, "disagree": 0}, "on_each_pair's_order": {"agree": 1, "disagree": 0}}, "r²SCAN+rVV10 against PBEsol": {"on_each_member's_sign": {"agree": 2, "disagree": 0}, "on_each_pair's_order": {"agree": 1, "disagree": 0}, "mean_difference": 0.0385, "mean_absolute_difference_as_percent_of_the_mean_size": 8.7, "mean_absolute_difference_in_changes_between_members_as_percent_of_their_mean_size": 13.4}, "RPBE against PBEsol": {"on_each_member's_sign": {"agree": 2, "disagree": 0}, "on_each_pair's_order": {"agree": 1, "disagree": 0}, "mean_difference": -0.116, "mean_absolute_difference_as_percent_of_the_mean_size": 26.3, "mean_absolute_difference_in_changes_between_members_as_percent_of_their_mean_size": 1.1}}}, {"quantity": "energy at the step's foot, from the terrace, in eV", "methods_and_checks": ["Plane-wave PAW in the DFT code. Sites and paths were searched on a learned potential that was corrected to each member's first method, and were converged in every semilocal one, while any hybrid's values are single points. The steps lie only four to six rows apart, and wider terraces weren't tried. That, the slab's thinness and its k-mesh can each move a small value by a large part of itself. It is negative where the step's foot binds the adatom more strongly than the terrace does. It wasn't checked against measurements."], "members": [{"member": "a B step (with a triangular microfacet) of Ru(0001)", "note": "Its own record lists a doubt.", "PBEsol": -0.45, "r²SCAN+rVV10": -0.426, "RPBE": -0.256}, {"member": "an A step (with a square microfacet) of Ru(0001)", "note": "Its own record lists a doubt.", "PBEsol": -0.7, "r²SCAN+rVV10": -0.671, "RPBE": -0.482}], "agreement": {"margin": 0.02, "all methods": {"on_each_member's_sign": {"agree": 2, "disagree": 0}, "on_each_pair's_order": {"agree": 1, "disagree": 0}}, "r²SCAN+rVV10 against PBEsol": {"on_each_member's_sign": {"agree": 2, "disagree": 0}, "on_each_pair's_order": {"agree": 1, "disagree": 0}, "mean_difference": 0.0265, "mean_absolute_difference_as_percent_of_the_mean_size": 4.6, "mean_absolute_difference_in_changes_between_members_as_percent_of_their_mean_size": 2.0}, "RPBE against PBEsol": {"on_each_member's_sign": {"agree": 2, "disagree": 0}, "on_each_pair's_order": {"agree": 1, "disagree": 0}, "mean_difference": 0.206, "mean_absolute_difference_as_percent_of_the_mean_size": 35.8, "mean_absolute_difference_in_changes_between_members_as_percent_of_their_mean_size": 9.6}}}, {"quantity": "adsorption energy at the step's foot, in eV", "methods_and_checks": ["Plane-wave PAW in the DFT code. Sites and paths were searched on a learned potential that was corrected to each member's first method, and were converged in every semilocal one, while any hybrid's values are single points. The steps lie only four to six rows apart, and wider terraces weren't tried. That, the slab's thinness and its k-mesh can each move a small value by a large part of itself. An adsorption energy is from the clean slab and the free atom, and is negative where the atom binds. Against 26 measured adsorption energies of metal atoms, nearly all on metals, r²SCAN+rVV10's median error is 26% (0.53 eV; always guessing the measured median gives 15%), and it binds too strongly in 21. That misses our mark of 10%."], "members": [{"member": "a B step (with a triangular microfacet) of Ru(0001)", "note": "Its own record lists a doubt.", "PBEsol": -3.361, "r²SCAN+rVV10": -3.395, "RPBE": -2.36}, {"member": "an A step (with a square microfacet) of Ru(0001)", "note": "Its own record lists a doubt.", "PBEsol": -3.553, "r²SCAN+rVV10": -3.593, "RPBE": -2.54}], "agreement": {"margin": 0.02, "all methods": {"on_each_member's_sign": {"agree": 2, "disagree": 0}, "on_each_pair's_order": {"agree": 1, "disagree": 0}}, "r²SCAN+rVV10 against PBEsol": {"on_each_member's_sign": {"agree": 2, "disagree": 0}, "on_each_pair's_order": {"agree": 1, "disagree": 0}, "mean_difference": -0.037, "mean_absolute_difference_as_percent_of_the_mean_size": 1.1, "mean_absolute_difference_in_changes_between_members_as_percent_of_their_mean_size": 3.1}, "RPBE against PBEsol": {"on_each_member's_sign": {"agree": 2, "disagree": 0}, "on_each_pair's_order": {"agree": 1, "disagree": 0}, "mean_difference": 1.01, "mean_absolute_difference_as_percent_of_the_mean_size": 29.1, "mean_absolute_difference_in_changes_between_members_as_percent_of_their_mean_size": 6.2}}}]}